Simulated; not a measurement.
{"material": "Li2AuIn", "space_group": "F-43m (216)", "method": "Plane-wave PAW DFT in our DFT code, on a perfect, fully ordered crystal, which may really be disordered, or stable only at another pressure or temperature. The main method, r²SCAN, relaxed it at 0 K within its space group, and searched its primitive cell for a lower electronic or magnetic state. Its Fermi surface is in r²SCAN, PBEsol, LAK (the meta-GGA of Lebeda, Aschebrock and Kümmel), HSE06 and r²SCAN with spin–orbit coupling, all from that structure and any moments, with no further search. Spin–orbit coupling is left out unless it's named. The interpolated bands were cut into sheets at a row of energies, for a thermal mean at 295 K, and Chambers's formula was summed over the electrons' semiclassical orbits on them, without magnetic breakdown. Except in any section on phonons, the scattering isn't calculated. Every state is assumed to have either the same mean free path λ or the same relaxation time, whose size then cancels from the weak-field Hall coefficient.", "definitions": "The Hall tensor R is that of E = (R B) × J, and is negative for electrons. Its mean is a third of its trace. The Hall density is 1/|eR|, from that mean, and counts the carriers only for a single round pocket. ρλ is the resistivity times an equal path, and its mean is that of the mean conductivity. The Hall mobility is the size of the mean R over the mean resistivity, so in an anisotropic metal it mixes directions. It's left out where the anisotropy is extreme, or puts it above the mobility for every choice of axes. The ballistic conductance is per area of the named plane. x lies along a, y in the plane of a and b, and z at right angles to both.", "tests": "Our tests, as shares of a Hall tensor's largest component (or of 0.5e-10 m³/C, if that is more), for assumed scattering: in the main method, finer meshes and sheets moved about 4,000 metals' tensors at 0 K by a median 0.3%, about one in 100 by over 10%, and the worst by 56%. Our own sum over the triangles stands in for the orbits where the usual sheets failed, where ρλ differs over tenfold between directions, or where the tensors at 0 and 295 K lie very far apart. In PBEsol, VASP with BoltzTraP2 repeated 131 cells of up to 8 atoms within a median 2.5% for equal paths and 5% for equal times, though a tenth were over about 20% off, and the worst 73%. The finer settings moved the mean transverse magnetoresistance at 100 T nm by a median 0.3% of itself and up to 20%, where it's over 0.001%. HSE06's k-mesh is twice as coarse as the others', and neither it nor the phonons' meshes were tested.", "lab_check": "Our Hall coefficients missed their lab check, which was fixed beforehand for equal paths. In 15 nonmagnetic compounds at room temperature, two of them silicides and none an aluminide, the main method's differed from the measured ones by a median 59%, with one sign wrong, and 5 of 14 elements' signs were wrong too. For equal times the compounds' differed by 57%, with no sign wrong. With the phonons' own scattering they differed by 39%, with no sign wrong, in the 14 that gave a value. Most of the measurements are of films or were read off figures, and three doubtful ones were left out. Other studies of three of our worst misses, which we looked for only afterwards, differ from those used by up to tenfold and lie nearer to ours, so these figures may overstate our errors up to twofold.", "series": ["Crystals in F-43m with 1 In, 1+1 Li and 1 X in the primitive cell: Hall coefficients", "Crystals in F-43m with 1 Au, 1+1 Li and 1 X in the primitive cell: Hall coefficients"], "doubts": ["Some of these results are doubtful; see the notes after them."], "with_the_phonons'_scattering": {"method": "The linearised Boltzmann equation was solved at 295 K, at each functional's own 0 K lattice and without spin–orbit coupling, with harmonic phonons and their couplings from density-functional perturbation theory. It leaves out thermal expansion, anharmonicity, defects and all other scattering. The mean free path is ρλ over the resistivity, averaged over three axes.", "doubts": ["Some of these results are doubtful; see the notes after them."], "by_method": {"r²SCAN": {"Hall_coefficient_1e-10_m3_C": 1.4, "resistivity_uohm_cm": 8.94, "mean_free_path_nm": 11.0, "Hall_mobility_cm2_V_s": 16.0, "cell_lengths_A": [6.479, 6.479, 6.479]}, "PBEsol": {"Hall_coefficient_1e-10_m3_C": 1.38, "resistivity_uohm_cm": 8.7, "mean_free_path_nm": 11.1, "Hall_mobility_cm2_V_s": 16.0, "cell_lengths_A": [6.436, 6.436, 6.436]}, "RPBE": {"Hall_coefficient_1e-10_m3_C": 1.42, "resistivity_uohm_cm": 12.3, "mean_free_path_nm": 8.44, "Hall_mobility_cm2_V_s": 12.0, "cell_lengths_A": [6.622, 6.622, 6.622]}}, "the_resistivity's_lab_check": "This method missed its lab check. At room temperature the main method differed from the measured phonon-limited resistivities of 10 compounds by a factor of 1.6 on average (7 too low). Studies of one compound can differ by 70%. It differed from 16 less certain values, most of which include defects' resistance, by a factor of 1.9 on average (15 too low).", "notes_on_the_results": {"doubts": ["In RPBE the program warned that its phonons hadn't converged with their meshes."]}}, "Hall_coefficient_at_295_K_for_assumed_scattering_1e-10_m3_C": {"r²SCAN": {"equal_mean_free_paths": 0.625, "equal_relaxation_times": 1.25}, "PBEsol": {"equal_mean_free_paths": 0.623, "equal_relaxation_times": 1.25}, "LAK": {"equal_mean_free_paths": 0.634, "equal_relaxation_times": 1.2}, "HSE06": {"equal_mean_free_paths": 0.637, "equal_relaxation_times": 1.18}, "r²SCAN with spin–orbit coupling": {"equal_mean_free_paths": 0.652, "equal_relaxation_times": 1.16}}, "its_mean_for_equal_paths": {"sign": "All 5 methods with a value have it positive, though they share that assumption.", "range_across_methods_1e-10_m3_C": 0.029, "as_percent_of_their_mean_size": 4.6}, "from_that_mean": {"r²SCAN": {"sign": "as of holes", "Hall_density_1e22_per_cm3": 9.98, "Hall_density_per_atom": 1.7, "Hall_mobility_for_each_nm_of_path_cm2_V_s": 0.635}, "PBEsol": {"sign": "as of holes", "Hall_density_1e22_per_cm3": 10.0, "Hall_density_per_atom": 1.7, "Hall_mobility_for_each_nm_of_path_cm2_V_s": 0.632}, "LAK": {"sign": "as of holes", "Hall_density_1e22_per_cm3": 9.84, "Hall_density_per_atom": 1.67, "Hall_mobility_for_each_nm_of_path_cm2_V_s": 0.648}, "HSE06": {"sign": "as of holes", "Hall_density_1e22_per_cm3": 9.8, "Hall_density_per_atom": 1.67, "Hall_mobility_for_each_nm_of_path_cm2_V_s": 0.653}, "r²SCAN with spin–orbit coupling": {"sign": "as of holes", "Hall_density_1e22_per_cm3": 9.58, "Hall_density_per_atom": 1.63, "Hall_mobility_for_each_nm_of_path_cm2_V_s": 0.649}}, "by_band_in_r²SCAN_for_equal_paths": {"about": "The bands near the Fermi level, upwards in energy, but for those with next to no part. Two that a screw axis sticks together on a face of the zone count as one.", "bands": [{"percent_of_the_conductivity": 12.4, "part_of_the_mean_Hall_coefficient_1e-10_m3_C": 0.493}, {"percent_of_the_conductivity": 43.6, "part_of_the_mean_Hall_coefficient_1e-10_m3_C": 0.484}, {"percent_of_the_conductivity": 44.0, "part_of_the_mean_Hall_coefficient_1e-10_m3_C": -0.351}]}, "magnetoresistance": {"about": "The rise of the resistivity in a field, in % and to no finer than 0.001, for equal paths. It depends only on the field times the path. A mean is over fields and currents along x, y and z. These values have no lab check.", "transverse_mean": {"r²SCAN": {"100 T nm": 0.41, "1000 T nm": 16.0}, "PBEsol": {"100 T nm": 0.41, "1000 T nm": 16.0}, "LAK": {"100 T nm": 0.42, "1000 T nm": 17.0}, "HSE06": {"100 T nm": 0.42, "1000 T nm": 17.0}, "r²SCAN with spin–orbit coupling": {"100 T nm": 0.34, "1000 T nm": 16.0}}, "longitudinal_mean": {"r²SCAN": {"100 T nm": 0.32, "1000 T nm": 9.7}, "PBEsol": {"100 T nm": 0.32, "1000 T nm": 9.6}, "LAK": {"100 T nm": 0.32, "1000 T nm": 9.6}, "HSE06": {"100 T nm": 0.31, "1000 T nm": 9.6}, "r²SCAN with spin–orbit coupling": {"100 T nm": 0.24, "1000 T nm": 9.2}}}, "Fermi_surface": {"r²SCAN": {"rho_lambda_1e-16_ohm_m2": 9.84, "mean_speed_1e5_m_s": 11.5, "ballistic_conductance_1e15_S_m2": {"(001)": 0.772, "(110)": 0.751, "(111)": 0.767}}, "PBEsol": {"rho_lambda_1e-16_ohm_m2": 9.85, "mean_speed_1e5_m_s": 10.9, "ballistic_conductance_1e15_S_m2": {"(001)": 0.771, "(110)": 0.75, "(111)": 0.766}}, "LAK": {"rho_lambda_1e-16_ohm_m2": 9.79, "mean_speed_1e5_m_s": 11.9, "ballistic_conductance_1e15_S_m2": {"(001)": 0.776, "(110)": 0.755, "(111)": 0.771}}, "HSE06": {"rho_lambda_1e-16_ohm_m2": 9.75, "mean_speed_1e5_m_s": 12.7, "ballistic_conductance_1e15_S_m2": {"(001)": 0.779, "(110)": 0.756, "(111)": 0.775}}, "r²SCAN with spin–orbit coupling": {"rho_lambda_1e-16_ohm_m2": 10.0, "mean_speed_1e5_m_s": 11.2, "ballistic_conductance_1e15_S_m2": {"(001)": 0.75, "(110)": 0.737, "(111)": 0.755}}}, "at_0_K": {"Hall_coefficient_1e-10_m3_C": {"r²SCAN": {"equal_mean_free_paths": 0.625, "equal_relaxation_times": 1.25}}, "largest_change_of_a_component_with_finer_meshes_and_sheets_in_r²SCAN": {"equal_mean_free_paths": {"1e-10_m3_C": 0.0, "percent_of_the_largest_component": 0.1}, "equal_relaxation_times": {"1e-10_m3_C": 0.001, "percent_of_the_largest_component": 0.0}}}, "copper_calculated_likewise": {"Hall_coefficient_at_295_K_1e-10_m3_C": {"with_the_phonons'_scattering": {"r²SCAN": -0.399, "PBEsol": -0.389, "RPBE": -0.477}, "equal_mean_free_paths": {"r²SCAN": -0.357, "PBEsol": -0.358, "LAK": -0.35, "HSE06": -0.375}, "equal_relaxation_times": {"r²SCAN": -0.452, "PBEsol": -0.453, "LAK": -0.444, "HSE06": -0.472}}, "transverse_magnetoresistance_at_100_T_nm_percent": {"r²SCAN": 0.027, "PBEsol": 0.027, "LAK": 0.027, "HSE06": 0.028}}, "structure_in_r²SCAN": {"conventional_cell": {"lengths_A": [6.4785, 6.4785, 6.4785], "angles_deg": [90.0, 90.0, 90.0]}, "primitive_vectors_A": [[0.0, 3.2393, 3.2393], [3.2393, 0.0, 3.2393], [3.2393, 3.2393, 0.0]], "fractional_sites": [["Li", 0.0, 0.0, 0.0], ["Li", 0.25, 0.25, 0.25], ["Au", 0.5, 0.5, 0.5], ["In", 0.75, 0.75, 0.75]]}, "notes_on_the_results": {"doubts": ["In HSE06 the program warned of a possible lower state, with a gap or unpaired spins, though true metals can get that warning too. None was searched for."]}, "run_times": ["r²SCAN relaxation of the crystal, with a search for lower electronic states, in our DFT code (4 atoms): 36 s on 32 vCPUs (AMD EPYC 9755).", "r²SCAN Fermi sheets at 295 K, with their orbits in a magnetic field, in our DFT code (4 atoms): 66 s on 16 vCPUs (AMD EPYC).", "r²SCAN Fermi sheets at 0 K, with their orbits in a magnetic field, in our DFT code, 2 runs (4 atoms): 12 to 31 s each on 16 vCPUs (Intel Xeon).", "PBEsol Fermi sheets at 295 K, with their orbits in a magnetic field, in our DFT code (4 atoms): 34 s on 16 vCPUs (AMD EPYC 9R45).", "LAK Fermi sheets at 295 K, with their orbits in a magnetic field, in our DFT code (4 atoms): 108 s on 16 vCPUs (AMD EPYC 9755).", "HSE06 Fermi sheets at 295 K, with their orbits in a magnetic field, in our DFT code (4 atoms): 57 s on 16 vCPUs (Intel Xeon).", "r²SCAN with spin–orbit coupling Fermi sheets at 295 K, with their orbits in a magnetic field, in our DFT code (4 atoms): 83 s on 16 vCPUs (Intel Xeon).", "r²SCAN phonons and their Hall coefficient, in our DFT code (4 atoms): 244 s on 32 vCPUs (AMD EPYC).", "PBEsol relaxation of the crystal, with a search for lower electronic states, in our DFT code (4 atoms): 26 s on 32 vCPUs (AMD EPYC 9755).", "PBEsol phonons and their Hall coefficient, in our DFT code (4 atoms): 418 s on 32 vCPUs (AMD EPYC).", "RPBE relaxation of the crystal, with a search for lower electronic states, in our DFT code (4 atoms): 30 s on 32 vCPUs (AMD EPYC 9755).", "RPBE phonons and their Hall coefficient, in our DFT code (4 atoms): 193 s on 32 vCPUs (AMD EPYC)."]}